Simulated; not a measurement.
{"formula": "Mg2Am3Sb3O14", "space_group": "R-3m", "property": "electric field gradients and quadrupole couplings", "method": {"name": "r²SCAN", "program": "dft", "known_error": "In our tests on 74 crystals, none a known magnet or with a U, 83 quadrupole couplings lay typically 10% from the measured ones, but small ones can be far off, and in four salts with nearly degenerate d orbitals Fe's Mössbauer splittings were mostly 1.6 to 3 times too large."}, "notes": ["The gradients are for atoms at rest. Vzz is the tensor's principal value of largest size. A coupling is the size of eQVzz/h, for the isotope's tabulated quadrupole moment Q (Stone, IAEA, INDC(NDS)-0833, 2021). A site's number counts its element's sites in the structure's order.", "Spin–orbit coupling is left out, which can move the gradients at and beside Am and Sb. In our tests it moved some heavy elements' by next to nothing, and Bi's in Bi₂Se₃ by over half.", "The gradients are those of the magnetic state, whose order, uneven filling of the orbitals or slight distortion can give a site a gradient or an asymmetry that the structure's symmetry forbids. Where it makes a site's atoms differ, the largest is given. An NQR line leaves out the hyperfine field of that order, which would split it.", "The remaining notes are on the crystal's structure and ground state.", "Nearly all the compounds of Am from which the hull is built are copies of like elements' compounds, so a missing competing phase is likelier than usual.", "A partly filled 5f shell has several states in r²SCAN, and a calculation can end in one that is up to 0.1 eV per atom above the lowest, with another gap and another ranking of the magnetic orders. In our tests against measurement, r²SCAN bound trivalent americium too weakly, by about 0.8 eV for each Am atom, and tetravalent by 0.4. So it can make americium divalent where it really isn't.", "The ground state's moments on americium are the spins alone, without the orbital moments that spin–orbit coupling brings. In trivalent americium, the usual kind, the orbital moment cancels the spin, so americium may really have no moment.", "r²SCAN puts the filled 5f levels of americium too high and the empty ones too low, so the real gap may be much wider than r²SCAN's, as it was by 1.5 to 2 eV in our tests of three dioxides.", "The ground state's two gaps alone don't show whether spin–orbit coupling has inverted the bands.", "With spin–orbit coupling a gap in r²SCAN is usually too narrow, unless the bands are inverted, so it needn't be nearer the real one than the gap without.", "r²SCAN can choose the wrong magnetic order, or give one to a crystal that really has none."], "caution": "Some of these results are doubtful; see the notes after them.", "values": {"sites": {"Mg1": {"Vzz_1e21_V_per_m2": -4.84, "asymmetry": 0.0, "isotope": "25Mg", "quadrupole_coupling_size_MHz": 23.3, "highest_NQR_line_MHz": 6.99}, "Mg2": {"Vzz_1e21_V_per_m2": 1.16, "asymmetry": 0.0, "isotope": "25Mg", "quadrupole_coupling_size_MHz": 5.58, "highest_NQR_line_MHz": 1.67}, "Am": {"Vzz_1e21_V_per_m2": null}, "Sb": {"Vzz_1e21_V_per_m2": -15.0, "asymmetry": 0.21, "Vzz_axis": "towards a neighbouring O", "isotope": "121Sb", "quadrupole_coupling_size_MHz": 197, "highest_NQR_line_MHz": 58.4}, "O1": {"Vzz_1e21_V_per_m2": 1.1, "asymmetry": 0.0, "isotope": "17O", "quadrupole_coupling_size_MHz": 0.683, "highest_NQR_line_MHz": 0.205}, "O2": {"Vzz_1e21_V_per_m2": 8.18, "asymmetry": 0.82, "isotope": "17O", "quadrupole_coupling_size_MHz": 5.06, "highest_NQR_line_MHz": 1.38}, "O3": {"Vzz_1e21_V_per_m2": 8.24, "asymmetry": 0.22, "isotope": "17O", "quadrupole_coupling_size_MHz": 5.1, "highest_NQR_line_MHz": 1.52}}}, "structure": {"cell": {"a": 7.407, "c": 17.533}, "sites": [["Mg", "3a", 0, 0, 0], ["Mg", "3b", 0, 0, 0.5], ["Am", "9d", 0.5, 0, 0.5], ["Sb", "9e", 0.5, 0, 0], ["O", "6c", 0, 0, 0.1136], ["O", "18h", 0.1348, 0.8652, 0.6876], ["O", "18h", 0.144, 0.856, 0.4429]], "relaxed_in": "r²SCAN", "starting_structure": "a guess, made by putting other elements into another crystal's structure, with its cell estimated from like compounds, by learned potentials and a fit to DFT's volumes"}, "ground_state": {"method": "r²SCAN", "program": "dft", "energy_above_hull_meV_per_atom": 0, "magnetic_order": "ferromagnetic", "kind_of_order_is_decided_in_this_method": false}, "notes_on_the_results": {"notes": ["In 10²¹ V/m², Vzz comes out as +20.7 (asymmetry 0.94) at Am. That isn't given as a value, since the f shell may be partly filled, and this calculation can't be relied on for which of its orbitals are filled.", "By Löwdin's projections, Sb's p orbital along the axis of Vzz holds 0.59 electrons, and the two across it 0.58 each on average. These counts move charge from anions to cations, so they compare only between sites with like neighbours, and to about 0.03 electron. In our tests an imbalance of under 0.2 electron followed the gradient poorly.", "Where the asymmetry is near 1, Vzz's sign and axis say little.", "The remaining notes are on the crystal's structure and ground state.", "The magnetic order is undecided, since the lowest states are too close to rank with confidence.", "The gap depends on the order: in r²SCAN and on the same k-points, another state, with opposed spins and no net moment, has a gap that is 0.10 eV wider."]}, "run_times": {"this_property": ["r²SCAN single point with electric field gradients (22 atoms, 196 k-points, spin-polarised): 35 s on 16 vCPUs (Intel Xeon).", "r²SCAN single point (22 atoms, 196 k-points, spin-polarised): 39 s on 16 vCPUs (Intel Xeon).", "Together these used 20 vCPU-minutes."]}}